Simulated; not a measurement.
{"formula": "Ti2V4O9", "space_group": "P-3c1", "property": "effective masses", "method": {"name": "r²SCAN+U without spin–orbit coupling or phonons, as the bare bands' conductivity masses, averaged over each edge's carriers at 300 K", "program": "The DFT code and BoltzTraP2 26.3.1"}, "notes": ["A carrier's mass is the harmonic mean over directions.", "The distance to the next band is the least at one k-point, among the states within 0.1 eV of the edge.", "The moments are held in their order, which a real crystal may have lost at 300 K. Another order, even of nearly the same energy, can halve or double a heavy mass.", "These masses can depend strongly on the U, and with the same U two codes differed by a quarter in one of our tests. Real carriers in such a crystal may hop as small polarons, which are left out.", "The remaining notes are on the crystal's structure and ground state.", "In our tests on oxides, the gap in r²SCAN with a U missed measured ones by 0.5 eV on average, and was about as often too wide as too narrow.", "r²SCAN+U can choose the wrong magnetic order, or give one to a crystal that really has none."], "caution": "Some of these results are doubtful; see the notes after them.", "values": {"electron_mass_mₑ": 9.5, "electron_masses_by_direction_mₑ": {"in the ab plane": 32, "along c": 3.9}, "electron_density_of_states_mass_mₑ": 13, "effective_density_of_conduction_states_at_300_K_per_cm3": 1.1e+21, "conduction_bottom_at": "Γ", "distance_to_the_next_conduction_band_of_its_spin_eV": 0.0, "hole_mass_mₑ": 3.6, "hole_masses_by_direction_mₑ": {"in the ab plane": 5.4, "along c": 2.1}, "hole_density_of_states_mass_mₑ": 4.1, "effective_density_of_valence_states_at_300_K_per_cm3": 2.1e+20, "valence_top_at": "Γ", "distance_to_the_next_valence_band_of_its_spin_eV": 0.02}, "structure": {"cell": {"a": 5.069, "c": 13.889}, "sites": [["Ti", "4c", 0, 0, 0.1473], ["V", "4d", "1/3", "2/3", 0.01], ["V", "4d", "1/3", "2/3", 0.3179], ["O", "6f", 0.2983, 0, 0.25], ["O", "12g", 0.0223, 0.3453, 0.9142]], "relaxed_in": "r²SCAN+U (U = 1.4 eV on Ti and 1 eV on V)", "starting_structure": "a calculated one from the Alexandria database"}, "ground_state": {"method": "r²SCAN+U", "program": "dft", "energy_above_hull_meV_per_atom": 0, "magnetic_order": "antiferromagnetic"}, "notes_on_the_results": {"on_the_method": {"known_error": "We have no test on magnets or on bands as narrow as its electrons' and holes', whose masses depend strongly on the functional and the U, and whose real carriers often hop as small polarons."}}, "run_times": {"this_property": ["r²SCAN+U single point with band energies, 6 runs (30 atoms, 144 k-points, spin-polarised): from 34 s (bands at 25 k-points) to 3.1 min (bands at 320 k-points) on 16 vCPUs (AMD EPYC), summing to 8.9 min.", "BoltzTraP2, band interpolation and Boltzmann transport (30 atoms, 24 bands, 133 irreducible k-points): 22 s on 4 vCPUs (Intel Xeon).", "Together these used 2.4 vCPU-hours."]}}